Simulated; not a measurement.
{"formula": "Ca2Mn3O8", "space_group": "C2/m", "property": "thermal expansion", "method": {"name": "the quasi-harmonic approximation to first order (Grüneisen's relation), by finite displacements in r²SCAN+U", "program": "The DFT code for the forces and stresses, with our own scripts for the phonons and their sums", "known_error": "In our test of r²SCAN on 31 insulators without moments, mostly simple and all bonded in three dimensions, the mean coefficient near 300 K was typically 9% from the measured one, and nine in ten were within 20%, while the seven whose axes were compared, all uniaxial, were typically 1 × 10⁻⁶/K off along an axis and 4 at worst, which a crystal that expands more may exceed."}, "notes": ["The phonons are frozen waves at 4 special wavevectors, in supercells of up to 26 atoms, with the crystal pulled and pushed by up to 0.8%.", "The modes and the stiffness are kept as at 0 K, so above 300 K a real crystal's coefficient usually rises further than these do.", "The full quasi-harmonic approximation, which lets the crystal soften as it swells and here, as a simplification, takes each frequency as a straight line in the strain, tends to overshoot in insulators.", "The listed modes are at the volume of 0 K, and their Grüneisen parameters are for pressure from all sides. A single mode's is less sure than a group's, above all at a low frequency.", "Left out are defects, melting and other changes of phase, and any anharmonicity beyond the modes' shift with strain.", "The spins are held in their order of 0 K at every temperature, so the change of volume as that order is lost, as in Invar, is left out too, as is their heat capacity.", "Heat's excitation of an ion's low-lying d or f levels isn't calculated, so where such levels are unequally filled the axes can be far off.", "A mean coefficient is over the directions, and at one temperature unless a range is named. The bulk moduli are Reuss's bound. Those at 0 and 300 K are the static lattice's at those temperatures' volumes, so they have only the softening that comes from swelling. The modes are grouped by frequency, and their Grüneisen parameters are weighted by heat capacity. Those, the thermal pressures and any compliances are at the volume of 0 K with zero-point motion, and the mean coefficient is the thermal pressure over three times the modulus there.", "Wavevectors q are in the reciprocal axes of the conventional cell.", "The remaining notes are on the crystal's structure and ground state.", "In our tests on oxides, the gap in r²SCAN with a U missed measured ones by 0.5 eV on average, and was about as often too wide as too narrow.", "r²SCAN+U can choose the wrong magnetic order, or give one to a crystal that really has none."], "caution": "The crystal's structure or ground state is in some doubt; see the notes after the results.", "structure": {"cell": {"a": 11.019, "b": 5.841, "c": 4.948, "beta": 109.65}, "sites": [["Ca", "4i", 0.2758, 0, 0.8347], ["Mn", "2a", 0, 0, 0], ["Mn", "4h", 0, 0.2588, 0.5], ["O", "4i", 0.0965, 0, 0.4023], ["O", "4i", 0.3973, 0, 0.5421], ["O", "8j", 0.1004, 0.2223, 0.8912]], "relaxed_in": "r²SCAN+U (U = 1.7 eV on Mn)", "starting_structure": "a measured one from the Crystallography Open Database"}, "values": {"mean_linear_expansion_at_300_K_1e-6_per_K": 6.6, "expansion_by_axis_at_300_K_1e-6_per_K": {"a": 7.6, "b": 8.0, "c": 5.7}, "principal_expansions_at_300_K_1e-6_per_K": [3.4, 8.0, 8.4], "mean_linear_expansion_by_temperature_1e-6_per_K": {"100 K": 1.7, "200 K": 4.8, "300 K": 6.6, "400 K": 7.6, "500 K": 8.1, "700 K": 8.6, "1000 K": 8.9, "1300 K": 9.0}, "mean_linear_expansion_from_300_to_1000_K_1e-6_per_K": 8.3, "fully_quasi_harmonic_expansion_at_300_K_1e-6_per_K": 6.8, "mean_gruneisen_parameter_at_300_K": 1.05, "mean_frequency_by_third_of_the_modes_cm-1": {"lowest": 206, "middle": 397, "highest": 593}, "gruneisen_parameter_by_third_of_the_modes": {"lowest": 0.9, "middle": 1.1, "highest": 1.2}, "part_of_mean_expansion_by_third_of_the_modes_1e-6_per_K": {"lowest": 2.5, "middle": 2.4, "highest": 1.8}, "thermal_pressure_at_300_K_MPa_per_K": 2.7, "zero_point_swelling_percent_of_volume": 0.82, "volume_at_300_K_Å3_per_atom": 11.66, "density_at_300_K_g_per_cm3": 4.08, "static_bulk_modulus_GPa": 143, "bulk_modulus_at_0_K_GPa": 138, "bulk_modulus_at_300_K_GPa": 137, "heat_capacity_at_constant_pressure_at_300_K_J_per_K_mol_atoms": 18.4, "specific_heat_at_300_K_J_per_g_K": 0.64, "calculated_wavevectors": [{"at": "q = (1, 0, 0)", "percent_of_zone": 25.0, "modes_as_cm-1_and_gruneisen_parameter": [[80, 0.9], [89, 1.9], [152, 0.0], [168, 1.1], [186, 1.49], [199, 0.87], [223, 2.49], [228, 1.04], [245, 0.89], [251, 0.8], [262, 0.87], [277, 0.79], [305, 1.35], [311, 1.37], [326, 1.13], [333, 1.17], [359, 1.15], [391, 1.14], [395, 1.03], [403, 1.01], [405, 0.86], [424, 1.05], [441, 0.97], [450, 0.98], [463, 0.9], [474, 1.26], [477, 1.37], [482, 1.1], [493, 1.37], [565, 1.19], [569, 1.34], [572, 1.21], [588, 1.33], [592, 1.05], [606, 1.08], [629, 1.18], [650, 1.16], [701, 1.04], [716, 1.04]]}, {"at": "q = (1/2, 1/2, 0)", "percent_of_zone": 25.0, "modes_as_cm-1_and_gruneisen_parameter": [[108, -0.3], [115, -0.1], [127, 0.4], [166, 1.0], [197, 1.37], [201, 1.27], [213, 1.63], [233, 1.29], [236, 1.39], [266, 1.02], [269, 0.98], [270, 0.75], [275, 1.58], [286, 2.26], [327, 1.16], [363, 1.08], [376, 0.76], [382, 0.89], [385, 0.98], [407, 1.38], [409, 1.02], [412, 0.92], [448, 0.81], [460, 0.79], [460, 1.19], [477, 1.1], [488, 1.44], [498, 1.25], [552, 1.27], [562, 1.09], [573, 1.36], [584, 1.23], [588, 1.03], [613, 1.11], [618, 1.22], [638, 1.08], [649, 1.12], [674, 1.02], [684, 1.05]]}, {"at": "q = (1, 0, 1/2)", "percent_of_zone": 25.0, "modes_as_cm-1_and_gruneisen_parameter": [[122, -0.3], [126, 0.1], [138, -0.6], [169, 0.7], [185, 0.11], [198, 0.8], [216, 0.17], [218, 1.68], [231, 1.56], [243, 2.28], [251, 1.09], [272, 1.9], [296, 1.01], [297, 1.52], [312, 0.88], [343, 1.52], [353, 1.57], [361, 1.02], [372, 1.1], [401, 0.95], [418, 1.47], [422, 1.14], [436, 0.9], [445, 1.21], [469, 0.9], [476, 1.29], [494, 1.25], [508, 0.56], [551, 1.34], [552, 1.42], [571, 1.16], [572, 1.23], [598, 1.03], [610, 1.07], [615, 1.26], [649, 1.07], [658, 0.96], [666, 1.14], [699, 1.06]]}, {"at": "q = (1/2, 1/2, 1/2)", "percent_of_zone": 25.0, "modes_as_cm-1_and_gruneisen_parameter": [[102, -1.4], [151, 0.5], [157, 0.1], [185, 1.17], [188, 0.92], [199, 1.27], [212, 1.54], [219, 0.51], [223, 0.94], [250, 1.84], [260, 1.18], [271, 1.56], [300, 1.48], [322, 1.24], [329, 1.56], [339, 0.75], [347, 1.25], [362, 1.23], [381, 0.99], [412, 0.95], [421, 1.08], [428, 1.23], [435, 0.9], [437, 0.83], [466, 1.41], [478, 1.26], [488, 1.21], [508, 0.69], [552, 1.28], [553, 1.38], [559, 1.22], [590, 1.08], [596, 1.17], [604, 1.2], [622, 1.1], [646, 1.08], [655, 1.02], [666, 1.14], [676, 1.06]]}]}, "measured": ["Measured: bulk modulus 130 GPa (monoclinic layered, 120 K, high-pressure neutron powder diffraction).", "Measured: bulk modulus 136.8 GPa (monoclinic layered, 290 K, high-pressure neutron powder diffraction).", "Measured: volume 11.53 Å³/atom (diffraction)."], "ground_state": {"method": "r²SCAN+U", "program": "dft", "energy_above_hull_meV_per_atom": 0, "magnetic_order": "ferromagnetic", "kind_of_order_is_decided_in_this_method": false}, "notes_on_the_results": {"notes": ["As a check, a set that samples the zone more coarsely (2 special wavevectors, in supercells of up to 26 atoms) gives a mean coefficient of 6.7 × 10⁻⁶/K and a mean Grüneisen parameter of 1.07, both at 300 K. In one direction the two sets' coefficients differ by up to 0.6 × 10⁻⁶/K. Both sets were chosen by the learned potential PET-OMat, which gives 8.6 × 10⁻⁶/K for the mean coefficient at 300 K, on a structure that the potential relaxed and DFT didn't.", "In the coarser set of wavevectors, the Grüneisen parameters of the groups of modes differ by up to 0.02, and their mean frequencies by up to 1%.", "Modes with a negative Grüneisen parameter cancel 2% of what the rest adds to the mean coefficient. In the coarser set that share is 1%.", "In so low a symmetry the expansion's principal directions needn't be the cell's axes. That of the lowest coefficient lies at 67° to a, 90° to b and 43° to c, and that of the highest at 23° to a, 90° to b and 47° to c. At the rate that holds at 300 K, β changes by +0.25° for each 1000 K.", "In DFT the crystal has no imaginary mode at the wavevectors that were calculated for these numbers, near the volume that zero-point motion gives it. It is stable throughout the zone in the learned potential PET-OMat, on a structure that the potential relaxed and DFT didn't.", "A separate calculation of its harmonic spectrum, by frozen waves, found no imaginary mode at its own wavevectors.", "The remaining notes are on the crystal's structure and ground state.", "The magnetic order is undecided, since the lowest states are too close to rank with confidence.", "The gap depends on the order: in r²SCAN+U and on the same k-points, another state, with opposed spins and no net moment, has a gap that is 0.08 eV wider."]}, "run_times": {"this_property": ["The learned potential PET-OMat, relaxation, and quasi-harmonic phonons in supercells (13-atom unit cell): 2.7 min on 4 vCPUs (AMD EPYC).", "r²SCAN+U single point, 588 runs (spin-polarised): from 7 s (13 atoms, 160 k-points) to 59 s (26 atoms, 100 k-points) on 16 vCPUs, summing to 5.8 h.", "Together these used 93 vCPU-hours."]}}